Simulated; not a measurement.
{"formula": "Mg3ReH7", "space_group": "P6_3/mmc", "property": "refractive index and optical absorption", "method": {"name": "r²SCAN by independent particles, moved to HSE06's gap, without excitons, local fields, phonons or spin–orbit coupling", "program": "dft", "known_error": "In our tests on 54 crystals with direct gaps over 1.2 eV, it missed the refractive index measured below the gap by 3% on average, while Abbe numbers were about a quarter too high, and absorption near the edge was often only half the measured."}, "notes": ["If p, d or f levels of Re form a band edge, spin–orbit coupling mixes them, which can brighten a weak or forbidden transition, though not one that parity forbids, and can shrink the spread between polarisations.", "The onsets share the error of HSE06's gap. In our tests on 150 semiconductors to which it gave 1 to 4 eV, HSE06 missed the measured gap by 0.3 eV on average, and was up to about 1 eV too narrow in ionic ones.", "Coordinates of k are in the reciprocal axes of the conventional cell.", "The remaining notes are on the crystal's structure and ground state.", "The gap in r²SCAN is typically 20 to 30% too narrow, by our tests."], "caution": "Some of these results are doubtful; see the notes after them.", "values": {"refractive_index_at_long_wavelengths": 2.16, "electronic_permittivity": 4.65, "refractive_index_at_589_nm": 2.23, "refractive_index_at_589_nm_by_polarisation": {"across c": 2.25, "along c": 2.2}, "birefringence_at_long_wavelengths": 0.034, "birefringence_at_589_nm": 0.048, "abbe_number": 21, "onset_of_direct_absorption_at_1_per_μm_eV": 3.79, "onset_above_band_gap_eV": 0.13, "onset_of_direct_absorption_at_10_per_μm_eV": 3.96, "direct_absorption_at_589_nm_per_μm": 0, "efficiency_of_an_ideal_solar_cell_0.5_μm_thick_by_direct_absorption_percent": 0.3}, "structure": {"cell": {"a": 4.822, "c": 10.553}, "sites": [["Mg", "2b", 0, 0, 0.25], ["Mg", "4f", "1/3", "2/3", 0.0686], ["Re", "2a", 0, 0, 0], ["H", "2c", "1/3", "2/3", 0.25], ["H", "12k", 0.1685, 0.337, 0.5981]], "relaxed_in": "r²SCAN", "starting_structure": "a calculated one from the Materials Project"}, "ground_state": {"method": "r²SCAN", "program": "dft", "energy_above_hull_meV_per_atom": 0, "magnetic_order": "none"}, "notes_on_the_results": {"notes": ["Every transition is moved up by 0.67 eV, which makes the least direct gap 3.71 eV, as in HSE06. The band gap in HSE06 is 3.66 eV, and without phonons nothing is absorbed between the two.", "The transition across r²SCAN's least direct gap, at a point near k = (0.44, 0, 0), is forbidden or nearly so: its Kane energy 2|p|²/m is under 0.01 eV. The first transition at that point whose mean Kane energy is 1 eV or more lies 0.58 eV higher.", "Some polarisation reaches 1 per μm at 3.78 eV, and at 3.94 eV all of them do, a spread of 0.16 eV. By axis, it is first reached at 3.78 eV across c and 3.94 eV along c.", "Up to 11 eV, the mean ε₂, smoothed, has peaks of 2.3 at 4.1 eV, 6.0 at 6.4 eV, 8.7 at 7.8 eV and 8.7 at 8.6 eV.", "Spin–orbit coupling, which is left out, narrows the least direct gap by 0.13 eV, and may move the onsets by as much."]}, "run_times": {"this_property": ["HSE06 single point with band energies (22 atoms, 32 k-points, bands at 4 k-points): 16 s on 16 vCPUs (AMD EPYC).", "r²SCAN single point with independent-particle optics, 2 runs (22 atoms, 108 k-points): 8 s (1 k-point for the optics, 42 empty bands) and 2.2 min (63 empty bands) on 4 vCPUs (AMD EPYC).", "Together these used 14 vCPU-minutes."]}}